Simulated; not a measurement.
{"material": "amorphous Sn₆₆Al₂₇W₇ oxide", "family": "amorphous oxide semiconductors", "design": {"base": "Sn", "second": "Al", "second_percent": 27, "third": "W", "third_percent": 7, "fourth": null, "fourth_percent": 0}, "nominal_atomic_percent": {"Al": 9.2, "O": 65.93, "Sn": 22.49, "W": 2.39}, "method": "One cell of this glass, which learned potentials quenched from the melt and DFT then relaxed. One cell's values scatter about the glass's. Springs kept the hot anions from pairing. So fast a quench leaves more disorder than a real glass has, and the composition may really crystallise or unmix. VASP then calculated the cells in r²SCAN+rVV10 at one k-point, without spin. A cell counts as relaxed if no force is over 0.15 eV/Å. A learned potential proposes how the ions follow a strain or a field, and directions in which it slides are pinned. That can leave one cell's modulus a fifth too high. The moduli are Voigt's averages, an upper bound. Neighbours are counted within 1.32 times the cation's usual distance to its three nearest anions, and their means are over the cations. The mean bond length averages each kind of bond's median. The formation energy is from the elements' crystals and molecules, whose runs had their own cutoff and k-meshes, with no correction. The electrons' responses are plain r²SCAN's. The spectrum is of independent electrons on a finer mesh, with the empty bands raised by HSE06's shift. Tauc's line is fitted where α is 30,000 to 200,000 per cm, and no gap is given where it ends well below the cells' lowest transitions. The index is at 633 nm, from ε∞ in a finite field, with that spectrum's dispersion.", "check_against_measurements": {"summary": "Against measurements on dense films and bulk glasses of oxides and oxynitrides, this method's mean error, and its root-mean-square error in a change, were: density 1% low and 5% (45 cases); Young's modulus 18% low and 21% (29 cases); index 1% high and 3% (34 cases); dielectric constant κ 3% low and 37% (76 cases); Tauc gap 13% low and 23% (31 cases, and 1 with no value). Over amorphous materials of all sorts, they were 1% high and 2% for 50 bond lengths, and 1% high and 13% for 53 coordination numbers. No formation energy or thermal conductivity was compared.", "properties": {"density": {"bar": "met", "least_change_taken_as_resolved": "12%"}, "Young's modulus": {"bar": "missed, with an error in a change of 21% (23% among films), against a bar of 11% and 64% for predicting no change", "least_change_taken_as_resolved": "26%"}, "refractive index": {"bar": "missed, with an error in a change of 4.1% among films, against a bar of 3.5% and 19% for predicting no change", "least_change_taken_as_resolved": "7%"}, "dielectric constant κ": {"bar": "missed, with an error in a change of 37% (45% among films), against a bar of 15% and 90% for predicting no change", "least_change_taken_as_resolved": "57%"}, "mean bond length": {"bar": "missed, with an error in a change of 2.7% among films, against a bar of 2% and 22% for predicting no change", "least_change_taken_as_resolved": "4%"}, "mean coordination number": {"bar": "missed, with an error in a change of 13% (15% among films), against a bar of 10% and 69% for predicting no change", "least_change_taken_as_resolved": "17%"}}}, "atoms_in_the_cell": {"Al": 8, "O": 65, "Sn": 22, "W": 3}, "density_g_per_cm3": 6.162, "youngs_modulus_gpa": 140.757, "mean_coordination": 5.727, "mean_bond_length_angstrom": 2.008, "formation_energy_ev_per_atom": -2.093, "bulk_modulus_gpa": 114.289, "shear_modulus_gpa": 54.358, "failures": [], "structure_from_the_learned_potential": {"cubic_cell_side_angstrom": 10.617, "positions_angstrom": {"Al": [[7.869, 3.124, 5.895], [5.312, 5.675, 4.445], [8.023, 9.948, 7.814], [2.601, 7.542, 3.952], [3.492, 5.575, 6.454], [2.26, 10.284, 3.309], [7.359, 4.932, 10.013], [5.459, 8.703, 7.276]], "O": [[2.056, 3.471, 3.146], [1.218, 0.397, 4.792], [10.05, 5.149, 2.774], [4.236, 9.846, 7.146], [2.41, 4.282, 5.534], [8.458, 5.966, 0.688], [1.247, 4.703, 0.307], [2.943, 6.829, 10.325], [10.121, 9.622, 1.322], [6.308, 4.196, 8.718], [10.468, 6.209, 8.507], [3.432, 4.499, 8.201], [10.463, 5.125, 6.024], [9.462, 2.593, 6.665], [6.347, 10.523, 1.045], [4.537, 9.968, 9.833], [8.056, 4.648, 6.853], [9.307, 9.06, 8.885], [4.999, 7.026, 7.495], [3.662, 9.852, 1.924], [3.333, 1.882, 6.256], [1.227, 8.957, 6.995], [9.522, 10.596, 7.022], [6.347, 1.924, 2.762], [0.138, 7.1, 0.328], [7.976, 1.552, 4.903], [6.708, 6.667, 5.313], [4.472, 1.797, 8.699], [7.556, 6.405, 8.966], [1.695, 0.796, 7.76], [3.003, 6.89, 2.297], [1.005, 3.747, 8.414], [6.483, 2.502, 6.844], [9.201, 7.711, 6.402], [8.843, 0.939, 1.917], [7.253, 0.741, 8.644], [5.92, 6.216, 2.83], [6.605, 9.505, 3.445], [7.692, 4.143, 4.286], [3.044, 9.183, 4.573], [2.247, 1.97, 10.109], [1.641, 9.655, 10.267], [10.21, 2.635, 4.035], [1.555, 0.748, 1.832], [3.787, 4.252, 0.879], [6.059, 5.025, 0.604], [5.346, 7.767, 0.551], [3.802, 6.54, 4.862], [9.173, 9.831, 4.216], [4.051, 1.773, 1.388], [8.968, 4.056, 9.655], [2.175, 6.489, 7.28], [3.706, 0.968, 3.901], [5.087, 4.746, 6.026], [4.835, 4.023, 3.466], [6.484, 2.466, 10.457], [0.032, 2.642, 1.234], [10.225, 0.83, 9.829], [8.054, 3.812, 1.709], [8.477, 7.534, 3.221], [1.143, 6.691, 4.541], [6.953, 9.353, 6.449], [1.437, 8.758, 2.764], [6.654, 8.914, 8.749], [7.877, 8.636, 0.489]], "Sn": [[8.356, 9.433, 2.353], [1.885, 5.579, 9.092], [7.918, 5.649, 2.816], [2.189, 3.1, 1.198], [5.244, 0.225, 2.811], [3.559, 2.931, 4.552], [0.436, 7.086, 6.421], [8.304, 2.494, 3.175], [0.686, 4.548, 4.312], [2.653, 2.609, 8.046], [9.815, 4.254, 7.751], [9.919, 0.956, 5.311], [2.67, 10.396, 6.184], [1.743, 7.975, 0.979], [5.518, 3.225, 1.449], [0.366, 10.088, 8.42], [4.461, 6.116, 1.216], [9.109, 7.357, 9.87], [6.469, 5.723, 7.234], [7.92, 8.313, 5.044], [9.931, 4.519, 0.807], [3.158, 0.317, 0.234]], "W": [[6.065, 9.195, 10.467], [6.185, 2.243, 8.62], [10.482, 0.739, 0.961]]}}, "structure_relaxed_by_dft": {"cubic_cell_side_angstrom": 10.6, "positions_angstrom": {"Al": [[7.859, 3.089, 5.877], [5.309, 5.671, 4.421], [7.974, 9.878, 7.795], [2.601, 7.544, 3.948], [3.516, 5.608, 6.471], [2.278, 10.293, 3.322], [7.34, 4.9, 9.979], [5.415, 8.632, 7.262]], "O": [[2.07, 3.485, 3.146], [1.231, 0.409, 4.802], [10.043, 5.137, 2.757], [4.188, 9.785, 7.204], [2.403, 4.278, 5.547], [8.448, 5.942, 0.66], [1.24, 4.72, 0.303], [2.936, 6.86, 10.301], [10.104, 9.605, 1.31], [6.289, 4.15, 8.696], [10.434, 6.205, 8.493], [3.432, 4.52, 8.199], [10.438, 5.127, 6.014], [9.47, 2.573, 6.641], [6.425, 10.475, 1.104], [4.571, 10.027, 9.849], [8.043, 4.605, 6.824], [9.273, 9.034, 8.856], [4.932, 6.942, 7.439], [3.666, 9.844, 1.929], [3.357, 1.875, 6.258], [1.198, 8.96, 6.997], [9.451, 10.578, 7.001], [6.352, 1.929, 2.764], [0.134, 7.116, 0.325], [7.969, 1.539, 4.875], [6.694, 6.641, 5.3], [4.45, 1.823, 8.73], [7.539, 6.357, 8.917], [1.674, 0.824, 7.746], [2.992, 6.876, 2.296], [1.008, 3.756, 8.398], [6.524, 2.411, 6.872], [9.162, 7.702, 6.366], [8.886, 0.93, 1.923], [7.176, 0.617, 8.724], [5.921, 6.216, 2.809], [6.591, 9.471, 3.481], [7.692, 4.131, 4.269], [3.06, 9.178, 4.592], [2.22, 1.986, 10.105], [1.595, 9.715, 10.295], [10.213, 2.639, 4.022], [1.575, 0.766, 1.863], [3.777, 4.265, 0.866], [6.042, 5.031, 0.578], [5.318, 7.799, 0.544], [3.801, 6.533, 4.85], [9.163, 9.814, 4.198], [4.07, 1.79, 1.379], [8.947, 4.023, 9.622], [2.157, 6.499, 7.266], [3.712, 0.985, 3.889], [5.076, 4.699, 5.987], [4.839, 4.028, 3.444], [6.505, 2.453, 10.473], [0.03, 2.634, 1.213], [10.171, 0.854, 9.785], [8.032, 3.808, 1.69], [8.465, 7.53, 3.191], [1.136, 6.69, 4.525], [6.893, 9.312, 6.431], [1.453, 8.76, 2.787], [6.616, 8.788, 8.712], [7.87, 8.596, 0.467]], "Sn": [[8.324, 9.444, 2.325], [1.876, 5.599, 9.076], [7.918, 5.644, 2.8], [2.184, 3.125, 1.199], [5.253, 0.229, 2.806], [3.575, 2.95, 4.564], [0.418, 7.089, 6.403], [8.316, 2.487, 3.15], [0.688, 4.552, 4.307], [2.653, 2.631, 8.029], [9.798, 4.234, 7.73], [9.903, 0.94, 5.29], [2.663, 10.381, 6.201], [1.729, 7.985, 0.995], [5.52, 3.241, 1.458], [0.32, 10.112, 8.39], [4.451, 6.13, 1.197], [9.087, 7.327, 9.833], [6.458, 5.674, 7.211], [7.879, 8.314, 5.006], [9.909, 4.494, 0.791], [3.161, 0.35, 0.25]], "W": [[6.087, 9.199, 10.426], [6.185, 2.193, 8.647], [10.521, 0.724, 0.93]]}}, "run_times": ["melt and quench on the learned potential PET-MAD-S 1.6 (with VASP's single points, to correct its pressure), 6 runs (98 to 102 atoms): 4,930 to 7,059 s each on 16 vCPUs (AMD EPYC).", "r²SCAN+rVV10 relaxation in VASP, 6 runs (98 to 102 atoms): 670 to 2,008 s each on 16 vCPUs (AMD EPYC).", "r²SCAN response to a field in VASP, 4 runs (98 to 102 atoms): 2,530 to 3,827 s each on 16 vCPUs (AMD EPYC).", "r²SCAN response to a field in VASP (again, by damped steps, as the Born charges had missed their sum rule) (102 atoms): 5,525 s on 16 vCPUs (AMD EPYC).", "r²SCAN+rVV10 force constants in VASP, 4 runs (98 to 102 atoms): 774 to 1,429 s each on 16 vCPUs (AMD EPYC).", "r²SCAN+rVV10 elastic constants in VASP, 6 runs (98 to 102 atoms): 1,413 to 1,825 s each on 16 vCPUs (AMD EPYC).", "HSE06 levels in VASP, 4 runs (98 to 102 atoms): 292 to 704 s each on 16 vCPUs (AMD EPYC).", "r²SCAN optical spectrum in VASP, 4 runs (98 to 102 atoms): 1,154 to 3,105 s each on 16 vCPUs (AMD EPYC)."]}